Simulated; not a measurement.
{"formula": "RbHoP4O12", "space_group": "P2_1/c", "property": "electric field gradients and quadrupole couplings", "method": {"name": "r²SCAN", "program": "our DFT code", "known_error": "In our tests on 74 crystals, 83 quadrupole couplings of various elements lay typically 10% from the measured ones, and within 25% four times in five, though small ones can be far off."}, "notes": ["The gradients are for atoms at rest. Vzz is the tensor's principal value of largest size. A coupling is the size of eQVzz/h, for the isotope's tabulated quadrupole moment Q (Stone, IAEA, INDC(NDS)-0833, 2021). A site's number counts its element's sites in the structure's order.", "Any hyperfine field from the 4f moments of Ho is left out.", "The remaining notes are on the crystal's structure and ground state.", "Ho is calculated as trivalent, with its 4f electrons held in the core, so their moment and levels are left out. Its PAW file is pslibrary's, regenerated with an added f projector that was set by agreement with VASP.", "The gap in r²SCAN is usually too narrow, but the 4f levels that are left out, above all Pr's and Tb's, can really lie inside a wide gap, and make the real one narrower still."], "caution": "Some of these results are doubtful; see the notes after them.", "values": {"sites": {"Rb": {"Vzz_1e21_V_per_m2": -3.14, "asymmetry": 0.46, "Vzz_axis": "towards a neighbouring O", "isotope": "87Rb", "quadrupole_coupling_size_MHz": 10.1, "highest_NQR_line_MHz": 5.24}, "Ho": {"Vzz_1e21_V_per_m2": null}, "P1": {"Vzz_1e21_V_per_m2": -7.4, "asymmetry": 0.53}, "P2": {"Vzz_1e21_V_per_m2": -7.43, "asymmetry": 0.57}, "P3": {"Vzz_1e21_V_per_m2": -7.86, "asymmetry": 0.41}, "P4": {"Vzz_1e21_V_per_m2": -7.58, "asymmetry": 0.36}, "O1": {"Vzz_1e21_V_per_m2": 13.0, "asymmetry": 0.52, "isotope": "17O", "quadrupole_coupling_size_MHz": 8.05, "highest_NQR_line_MHz": 2.31}, "O2": {"Vzz_1e21_V_per_m2": 8.22, "asymmetry": 0.23, "isotope": "17O", "quadrupole_coupling_size_MHz": 5.09, "highest_NQR_line_MHz": 1.51}, "O3": {"Vzz_1e21_V_per_m2": 8.77, "asymmetry": 0.06, "isotope": "17O", "quadrupole_coupling_size_MHz": 5.43, "highest_NQR_line_MHz": 1.63}, "O4": {"Vzz_1e21_V_per_m2": 13.3, "asymmetry": 0.35, "isotope": "17O", "quadrupole_coupling_size_MHz": 8.26, "highest_NQR_line_MHz": 2.42}, "O5": {"Vzz_1e21_V_per_m2": 8.46, "asymmetry": 0.36, "isotope": "17O", "quadrupole_coupling_size_MHz": 5.23, "highest_NQR_line_MHz": 1.53}, "O6": {"Vzz_1e21_V_per_m2": 13.7, "asymmetry": 0.42, "isotope": "17O", "quadrupole_coupling_size_MHz": 8.48, "highest_NQR_line_MHz": 2.46}, "O7": {"Vzz_1e21_V_per_m2": 13.2, "asymmetry": 0.52, "isotope": "17O", "quadrupole_coupling_size_MHz": 8.18, "highest_NQR_line_MHz": 2.34}, "O8": {"Vzz_1e21_V_per_m2": 8.65, "asymmetry": 0.04, "isotope": "17O", "quadrupole_coupling_size_MHz": 5.35, "highest_NQR_line_MHz": 1.61}, "O9": {"Vzz_1e21_V_per_m2": 8.53, "asymmetry": 0.14, "isotope": "17O", "quadrupole_coupling_size_MHz": 5.28, "highest_NQR_line_MHz": 1.58}, "O10": {"Vzz_1e21_V_per_m2": 8.32, "asymmetry": 0.16, "isotope": "17O", "quadrupole_coupling_size_MHz": 5.15, "highest_NQR_line_MHz": 1.54}, "O11": {"Vzz_1e21_V_per_m2": 8.69, "asymmetry": 0.04, "isotope": "17O", "quadrupole_coupling_size_MHz": 5.38, "highest_NQR_line_MHz": 1.61}, "O12": {"Vzz_1e21_V_per_m2": 8.78, "asymmetry": 0.12, "isotope": "17O", "quadrupole_coupling_size_MHz": 5.43, "highest_NQR_line_MHz": 1.63}}}, "structure": {"cell": {"a": 10.255, "b": 8.845, "c": 12.734, "beta": 124.32}, "sites": [["Rb", "4e", 0.2348, 0.0639, 0.043], ["Ho", "4e", 0.3158, 0.7277, 0.8174], ["P", "4e", 0.0248, 0.0244, 0.2792], ["P", "4e", 0.1983, 0.611, 0.0241], ["P", "4e", 0.3259, 0.1712, 0.3669], ["P", "4e", 0.3894, 0.0927, 0.742], ["O", "4e", 0.037, 0.5494, 0.9002], ["O", "4e", 0.0725, 0.5864, 0.7182], ["O", "4e", 0.1344, 0.5933, 0.3024], ["O", "4e", 0.1551, 0.1566, 0.3439], ["O", "4e", 0.1627, 0.7129, 0.098], ["O", "4e", 0.2677, 0.0477, 0.5965], ["O", "4e", 0.2793, 0.2096, 0.7552], ["O", "4e", 0.2981, 0.6695, 0.9826], ["O", "4e", 0.3708, 0.0275, 0.3346], ["O", "4e", 0.4249, 0.5411, 0.3248], ["O", "4e", 0.4302, 0.2434, 0.4933], ["O", "4e", 0.4767, 0.6782, 0.7435]], "relaxed_in": "r²SCAN", "starting_structure": "a calculated one from the Materials Project"}, "ground_state": {"method": "r²SCAN", "program": "our DFT code", "energy_above_hull_meV_per_atom": 0, "magnetic_order_without_4f_moments": "none"}, "notes_on_the_results": {"notes": ["In 10²¹ V/m², Vzz comes out as +10.4 (asymmetry 0.95) at Ho. That isn't given as a value, since the 4f electrons are frozen as a round shell, which leaves out their own gradient.", "Where the asymmetry is near 1, Vzz's sign and axis say little."]}, "run_times": {"this_property": ["Our DFT code, r²SCAN single point with electric field gradients (72 atoms, 48 k-points): 41 s on 16 vCPUs (AMD EPYC)."]}}